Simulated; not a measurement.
{"formula": "Ba8As5Cl", "space_group": "I-4", "property": "electric field gradients and quadrupole couplings", "method": {"name": "r²SCAN+rVV10", "program": "dft", "known_error": "In our tests on 74 crystals, 83 quadrupole couplings of various elements lay typically 10% from the measured ones, and within 25% four times in five, though small ones can be far off."}, "notes": ["The gradients are for atoms at rest. Vzz is the tensor's principal value of largest size. A coupling is the size of eQVzz/h, for the isotope's tabulated quadrupole moment Q (Stone, IAEA, INDC(NDS)-0833, 2021). A site's number counts its element's sites in the structure's order.", "The remaining notes are on the crystal's structure and ground state.", "The gap in r²SCAN+rVV10 is typically 20 to 30% too narrow, by our tests."], "caution": "Some of these results are doubtful; see the notes after them.", "structure": {"cell": {"a": 9.909, "c": 9.901}, "sites": [["Ba", "8g", 0.0686, 0.3135, 0.9348], ["Ba", "8g", 0.0745, 0.1738, 0.3064], ["As", "2a", 0, 0, 0], ["As", "8g", 0.1292, 0.2465, 0.6229], ["Cl", "2c", 0, 0.5, 0.25]], "relaxed_in": "r²SCAN+rVV10", "starting_structure": "a calculated one, made by putting other elements into a structure from the Materials Project or the Crystallography Open Database and relaxing it with the learned potential PET-OMat"}, "values": {"sites": {"Ba1": {"Vzz_1e21_V_per_m2": 8.87, "asymmetry": 0.39, "isotope": "137Ba", "quadrupole_coupling_size_MHz": 50.6, "highest_NQR_line_MHz": 26.0}, "Ba2": {"Vzz_1e21_V_per_m2": 10.5, "asymmetry": 0.84, "isotope": "137Ba", "quadrupole_coupling_size_MHz": 60.2, "highest_NQR_line_MHz": 33.5}, "As1": {"Vzz_1e21_V_per_m2": 5.11, "asymmetry": 0.0, "isotope": "75As", "quadrupole_coupling_size_MHz": 38.4, "highest_NQR_line_MHz": 19.2}, "As2": {"Vzz_1e21_V_per_m2": 4.22, "asymmetry": 0.83, "isotope": "75As", "quadrupole_coupling_size_MHz": 31.7, "highest_NQR_line_MHz": 17.6}, "Cl": {"Vzz_1e21_V_per_m2": 0.51, "asymmetry": 0.0, "Vzz_axis": "along c", "isotope": "35Cl", "quadrupole_coupling_size_MHz": 1.0, "highest_NQR_line_MHz": 0.5}}}, "ground_state": {"method": "r²SCAN+rVV10", "program": "dft", "energy_above_hull_meV_per_atom": 0, "magnetic_order": "none"}, "notes_on_the_results": {"notes": ["By Löwdin's projections, Cl's p orbital along the axis of Vzz holds 1.82 electrons, and the two across it 1.82 each on average. These counts move charge from anions to cations, so they compare only between sites with like neighbours, and to about 0.03 electron. In our tests an imbalance of under 0.2 electron followed the gradient poorly.", "Where the asymmetry is near 1, Vzz's sign and axis say little."]}, "run_times": {"this_property": ["r²SCAN+rVV10 single point with electric field gradients (14 atoms, 96 k-points): 23 s on 16 vCPUs (Intel Xeon).", "r²SCAN+rVV10 single point (14 atoms, 96 k-points): 18 s on 16 vCPUs (AMD EPYC).", "Together these used 11 vCPU-minutes."]}}